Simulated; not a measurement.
{"material": "amorphous SiO₂/largely crystalline HfO₂ with an oxide layer of 75% Ta and 25% Be", "family": "dipole layers between amorphous silica and largely crystalline hafnia", "design": {"dopant": "Ta", "codopant": "Be", "share": 25}, "added_cations_1e14_per_cm2": {"Be": 1.81, "Ta": 5.44}, "method": "Learned potentials made this structure. NEP89 quenched the two films, and PET-MAD relaxed them, and then, with every mass set to 25 u, melted the middle of the stack at 5000 K, held it at 3200 K for 4.5 ps, cooled it to 1400 K in 9 ps and then to 100 K, and relaxed it. r²SCAN at 500 eV (PAW, Γ point, dipole correction) then relaxed it for up to 12 steps, towards 0.12 eV/Å. Atoms tagged 0 stayed where the potentials put them, and those tagged 2 moved as one body. The undoped stacks' and crystalline oxides' values were calculated beforehand in the DFT code, with the same PAW files. A threshold shift is the vacuum step of a blank, which is the same stack with a layer of HfO₂, less this stack's.", "check_against_measurements": "This method missed its check: for six elements, differences between mean shifts were 0.32 V off, where 0.25 was allowed and predicting no change gives 0.44. That supports a large change's direction, and not its size. The other quantities are unchecked. No measured shift was compared for Be.", "limits": "There is no silicon channel, gate metal or fixed charge, and the layer was put at the interface by hand. The potentials have no explicit long-range electrostatics. PET-MAD's energies favour large dipoles more than r²SCAN's do, so it probably exaggerates differences between layers. The slab's free faces can set its gap. The melt's height is fixed by an assumed volume for each oxide, which the added thickness mostly repeats.", "note": "This is one small glass. Its step scatters from glass to glass by 0.6 to 1.2 V, depending on the layer, so only the mean of many is a prediction. A state's shares are as the DFT code divides it among the atoms, and another division would give other shares.", "zero_of_the_shifts": "The blank only adds HfO₂ to HfO₂, which should shift nothing, yet its vacuum step lies 0.26 ± 0.05 V from that of the stack with no layer, for an unknown cause. So the zero of these shifts is unsure by about that much, and those from the blank were mostly more negative than the measured ones. This layer's mean shift is negative from the blank and positive from the stack with no layer, so the calculation doesn't show which way it moves a threshold.", "threshold_shift_of_all_cells_V": {"mean": -0.051, "standard_error": 0.069, "cells": 128, "mean_from_the_stack_with_no_layer": 0.214}, "r2SCAN": {"vacuum_step_hafnia_less_silica_eV": -1.81, "slab_gap_eV": 3.549, "highest_filled_state_shares": {"Si": 0.04, "O": 0.95, "Hf": 0.0, "Ta": 0.0, "Be": 0.01}, "lowest_empty_state_shares": {"Si": 0.01, "O": 0.33, "Hf": 0.03, "Ta": 0.62, "Be": 0.01}, "threshold_shift_V": 0.204, "largest_force_left_eV_per_angstrom": 0.723, "dopants": {"Be": {"effective_coordination_number": 3.35, "oxygen_bond_angstrom": 1.575, "share_of_its_oxygens_on_Si": 0.29, "share_of_its_oxygens_on_Hf": 0.29}, "Ta": {"effective_coordination_number": 4.95, "oxygen_bond_angstrom": 1.937, "share_of_its_oxygens_on_Si": 0.42, "share_of_its_oxygens_on_Hf": 0.33}}, "Si_O_Si_bridges": 40, "oxygens_on_one_Si": 15, "O_O_bonds": 0}, "structure_from_the_learned_potentials": {"cell_angstrom": [10.5, 10.5, 30.0], "elements": "Si Si O O Si O O Si O Si Si Si O O O O Si Si O O O O Si O O O O O Si O Si O O O O O Si O Si O Si O O O O O O O O O Si O Si Si Si Si O Si O O O O O Si Si O O O O O O Si O Hf O Hf O O O O O O O O O Hf O Hf Hf O O O O O O Hf Hf O Hf Hf O O O O O O Hf Hf O Hf Hf Hf O O Hf O Hf O O Hf O Hf O O Hf Hf O Hf O O O O O O Hf O O O O Hf O Hf O O Ta Be O O Ta O O O O O O Ta Ta Ta O O O O O Ta O O O Be O", "tags": "0110000100011010001011010101101001010110101110000001011100011110110101012221211111212112122112121111211222211121222122222222121122211122112211111111111111111111111111111", "positions_angstrom": [[4.136, 7.156, 6.695], [7.948, 10.278, 12.581], [7.492, 3.052, 11.471], [8.192, 3.64, 9.013], [0.783, 10.255, 6.347], [3.46, 0.611, 9.379], [5.888, 6.121, 8.914], [3.812, 5.946, 12.576], [10.328, 5.417, 8.292], [1.398, 2.364, 6.841], [1.23, 7.497, 6.266], [7.272, 6.102, 15.0], [8.99, 9.52, 11.618], [1.045, 3.868, 6.417], [2.575, 3.08, 10.23], [9.166, 0.664, 9.212], [3.33, 0.616, 7.772], [4.938, 7.411, 9.31], [6.572, 7.508, 15.388], [4.761, 0.127, 7.232], [5.506, 2.194, 13.116], [4.776, 7.219, 13.159], [5.347, 4.935, 7.892], [0.327, 1.919, 15.442], [4.253, 4.158, 8.801], [6.196, 10.12, 17.369], [7.31, 9.97, 7.448], [10.2, 7.851, 10.095], [10.46, 9.219, 11.054], [4.71, 5.647, 6.576], [8.725, 3.555, 10.551], [0.608, 2.029, 8.222], [0.932, 1.259, 5.712], [0.686, 0.062, 10.407], [3.703, 7.352, 8.254], [1.79, 5.716, 9.701], [5.804, 9.42, 7.516], [5.166, 2.198, 10.51], [9.77, 5.669, 17.002], [8.168, 1.87, 7.067], [0.024, 1.384, 9.632], [9.794, 10.191, 6.943], [8.802, 0.869, 13.487], [6.899, 0.545, 11.628], [3.851, 4.848, 13.748], [0.265, 6.257, 5.823], [1.03, 7.616, 7.896], [5.348, 8.243, 6.448], [2.071, 10.156, 7.365], [5.714, 8.797, 9.02], [7.937, 3.423, 7.44], [10.054, 2.589, 10.618], [8.584, 0.428, 7.69], [3.582, 1.815, 10.49], [3.039, 4.651, 9.913], [1.126, 7.355, 13.163], [6.418, 3.913, 7.263], [10.377, 4.962, 6.73], [2.784, 7.264, 5.838], [4.363, 7.671, 10.762], [1.582, 7.809, 14.653], [7.755, 2.034, 15.881], [10.369, 6.342, 13.216], [0.256, 6.779, 9.061], [6.255, 2.038, 11.687], [3.984, 5.117, 11.19], [2.973, 2.084, 7.142], [0.865, 8.69, 12.278], [0.846, 8.879, 5.496], [10.285, 4.16, 17.104], [8.918, 4.305, 6.485], [9.175, 5.293, 12.922], [3.532, 0.286, 24.44], [10.152, 7.284, 22.976], [6.018, 2.034, 22.676], [8.418, 5.569, 20.328], [6.015, 5.534, 22.684], [1.51, 5.445, 19.006], [7.288, 3.806, 20.65], [9.842, 3.978, 20.562], [9.426, 6.075, 18.58], [2.456, 0.386, 14.566], [0.766, 9.032, 22.684], [9.954, 9.056, 18.885], [0.764, 5.535, 22.69], [0.621, 7.283, 19.072], [9.819, 1.928, 18.908], [2.239, 2.035, 24.068], [5.796, 3.83, 19.163], [8.78, 3.783, 24.445], [8.741, 2.039, 22.481], [7.354, 7.541, 20.268], [9.994, 0.265, 20.854], [3.494, 2.041, 22.484], [7.456, 0.233, 20.315], [10.151, 3.784, 22.973], [3.45, 1.871, 20.317], [4.399, 5.537, 18.963], [0.595, 3.608, 18.903], [8.335, 2.017, 20.306], [6.016, 9.033, 22.681], [0.496, 6.739, 16.82], [1.76, 2.114, 18.061], [3.492, 9.032, 22.488], [3.53, 3.784, 24.443], [8.738, 5.533, 22.488], [2.238, 5.533, 24.073], [3.423, 9.034, 20.37], [4.044, 8.399, 15.882], [8.598, 9.167, 20.446], [2.237, 9.032, 24.072], [0.49, 0.321, 18.911], [8.78, 0.287, 24.435], [8.779, 7.284, 24.446], [7.487, 9.032, 24.069], [6.936, 5.524, 18.806], [10.155, 0.284, 22.968], [6.339, 3.783, 24.494], [3.489, 5.533, 22.486], [7.488, 2.035, 24.065], [3.529, 7.283, 24.441], [4.904, 0.285, 22.97], [6.341, 0.286, 24.494], [1.089, 3.782, 24.5], [3.018, 5.384, 20.407], [7.486, 5.533, 24.071], [2.116, 3.475, 20.362], [6.126, 1.51, 17.137], [1.092, 0.285, 24.494], [1.089, 7.286, 24.504], [6.338, 7.284, 24.497], [2.133, 7.401, 20.497], [7.214, 2.375, 18.575], [4.523, 0.199, 20.931], [4.901, 3.784, 22.969], [8.741, 9.03, 22.486], [4.569, 3.778, 20.845], [9.888, 7.208, 20.83], [0.767, 2.036, 22.681], [4.901, 7.282, 22.97], [3.719, 0.392, 17.073], [5.701, 7.116, 19.205], [4.593, 8.725, 18.716], [2.185, 0.149, 19.957], [4.384, 4.313, 15.512], [4.709, 9.696, 17.46], [2.335, 6.58, 12.485], [0.994, 10.323, 16.999], [4.011, 1.008, 13.689], [3.644, 2.54, 15.144], [4.737, 2.031, 18.895], [9.148, 4.947, 11.317], [5.343, 0.179, 14.96], [9.324, 3.888, 13.782], [7.837, 6.026, 13.472], [9.185, 2.235, 14.733], [5.491, 8.835, 14.479], [2.14, 1.093, 16.345], [3.204, 1.285, 11.986], [7.128, 9.235, 13.502], [6.118, 4.98, 15.106], [4.427, 9.626, 12.938], [5.264, 3.545, 17.034], [2.438, 7.404, 16.296], [2.179, 8.164, 17.98], [4.678, 7.29, 20.881], [8.53, 5.862, 16.002], [4.47, 8.345, 12.057], [3.246, 5.666, 16.291]]}, "structure_after_r2SCAN": {"cell_angstrom": [10.5, 10.5, 30.0], "elements": "Si Si O O Si O O Si O Si Si Si O O O O Si Si O O O O Si O O O O O Si O Si O O O O O Si O Si O Si O O O O O O O O O Si O Si Si Si Si O Si O O O O O Si Si O O O O O O Si O Hf O Hf O O O O O O O O O Hf O Hf Hf O O O O O O Hf Hf O Hf Hf O O O O O O Hf Hf O Hf Hf Hf O O Hf O Hf O O Hf O Hf O O Hf Hf O Hf O O O O O O Hf O O O O Hf O Hf O O Ta Be O O Ta O O O O O O Ta Ta Ta O O O O O Ta O O O Be O", "tags": "0110000100011010001011010101101001010110101110000001011100011110110101012221211111212112122112121111211222211121222122222222121122211122112211111111111111111111111111111", "positions_angstrom": [[4.136, 7.156, 6.695], [8.056, 10.276, 12.665], [7.526, 2.956, 11.46], [8.192, 3.64, 9.013], [0.783, 10.255, 6.347], [3.46, 0.611, 9.379], [5.888, 6.121, 8.914], [3.901, 5.782, 12.593], [10.328, 5.417, 8.292], [1.398, 2.364, 6.841], [1.23, 7.497, 6.266], [7.236, 5.778, 14.927], [9.07, 9.456, 11.721], [1.045, 3.868, 6.417], [2.616, 3.056, 10.266], [9.166, 0.664, 9.212], [3.33, 0.616, 7.772], [4.938, 7.411, 9.31], [6.69, 7.231, 15.307], [4.761, 0.127, 7.232], [5.46, 2.149, 13.087], [4.9, 6.978, 13.157], [5.347, 4.935, 7.892], [0.49, 1.412, 15.3], [4.253, 4.158, 8.801], [6.051, 9.336, 16.638], [7.31, 9.97, 7.448], [10.182, 7.828, 10.096], [10.509, 9.152, 11.082], [4.71, 5.647, 6.576], [8.747, 3.474, 10.53], [0.608, 2.029, 8.222], [0.932, 1.259, 5.712], [0.691, 0.002, 10.407], [3.703, 7.352, 8.254], [1.804, 5.694, 9.709], [5.804, 9.42, 7.516], [5.225, 2.12, 10.493], [9.758, 5.002, 16.75], [8.168, 1.87, 7.067], [0.049, 1.334, 9.626], [9.794, 10.191, 6.943], [8.913, 0.903, 13.46], [6.934, 0.461, 11.73], [3.966, 4.52, 13.618], [0.265, 6.257, 5.823], [1.03, 7.616, 7.896], [5.348, 8.243, 6.448], [2.071, 10.156, 7.365], [5.714, 8.797, 9.02], [7.937, 3.423, 7.44], [10.088, 2.535, 10.61], [8.584, 0.428, 7.69], [3.631, 1.792, 10.475], [3.046, 4.629, 9.909], [1.135, 7.194, 13.147], [6.418, 3.913, 7.263], [10.377, 4.962, 6.73], [2.784, 7.264, 5.838], [4.4, 7.673, 10.777], [1.456, 7.601, 14.692], [7.893, 1.565, 15.822], [10.343, 6.232, 13.172], [0.256, 6.779, 9.061], [6.283, 1.96, 11.707], [4.031, 5.093, 11.141], [2.973, 2.084, 7.142], [0.957, 8.521, 12.234], [0.846, 8.879, 5.496], [10.131, 3.436, 16.598], [8.918, 4.305, 6.485], [9.233, 5.091, 12.904], [3.398, -0.527, 24.147], [10.018, 6.471, 22.684], [5.884, 1.222, 22.384], [8.312, 4.744, 20.071], [5.882, 4.72, 22.391], [1.51, 4.657, 18.69], [7.186, 3.002, 20.419], [9.745, 3.139, 20.334], [9.494, 5.086, 18.39], [2.537, -0.101, 14.395], [0.633, 8.219, 22.391], [9.894, 8.234, 18.638], [0.63, 4.722, 22.397], [0.574, 6.484, 18.906], [9.747, 1.173, 18.608], [2.105, 1.222, 23.776], [5.728, 3.036, 18.917], [8.646, 2.97, 24.152], [8.607, 1.226, 22.188], [7.282, 6.726, 19.974], [9.845, -0.506, 20.562], [3.36, 1.228, 22.192], [7.358, -0.597, 19.931], [10.018, 2.971, 22.681], [3.314, 1.083, 19.974], [4.348, 4.726, 18.662], [0.496, 2.884, 18.686], [8.254, 1.199, 20.022], [5.883, 8.22, 22.388], [0.487, 6.07, 16.669], [1.723, 1.393, 17.939], [3.358, 8.219, 22.195], [3.396, 2.971, 24.15], [8.604, 4.72, 22.195], [2.104, 4.72, 23.78], [3.34, 8.243, 20.022], [3.991, 7.912, 15.792], [8.496, 8.355, 20.154], [2.104, 8.22, 23.779], [0.378, -0.471, 18.654], [8.647, -0.526, 24.142], [8.645, 6.471, 24.154], [7.353, 8.219, 23.776], [6.893, 4.72, 18.544], [10.021, -0.529, 22.675], [6.205, 2.97, 24.201], [3.355, 4.72, 22.194], [7.355, 1.222, 23.772], [3.395, 6.47, 24.149], [4.771, -0.528, 22.677], [6.208, -0.527, 24.202], [0.955, 2.969, 24.208], [2.966, 4.581, 20.123], [7.353, 4.72, 23.779], [1.968, 2.713, 20.14], [6.158, 0.924, 16.72], [0.958, -0.528, 24.202], [0.955, 6.473, 24.211], [6.205, 6.472, 24.204], [2.058, 6.561, 20.301], [7.15, 1.601, 18.352], [4.392, -0.592, 20.611], [4.767, 2.971, 22.676], [8.607, 8.217, 22.193], [4.449, 2.982, 20.56], [9.787, 6.395, 20.562], [0.633, 1.223, 22.388], [4.768, 6.469, 22.678], [3.588, -0.341, 16.946], [5.639, 6.307, 18.902], [4.665, 8.018, 18.439], [2.049, -0.654, 19.716], [4.349, 3.898, 15.336], [4.564, 8.919, 17.113], [2.394, 6.359, 12.658], [0.891, 9.64, 16.722], [4.004, 0.819, 13.595], [3.418, 2.223, 14.945], [4.654, 1.306, 18.601], [9.197, 4.842, 11.298], [5.428, 0.281, 14.874], [9.512, 3.728, 13.78], [7.811, 5.669, 13.421], [9.392, 2.112, 14.85], [5.729, 8.761, 14.646], [2.081, 0.437, 16.165], [3.233, 1.132, 11.907], [7.31, 9.232, 13.686], [6.058, 4.729, 15.211], [4.648, 9.419, 13.059], [5.299, 2.786, 16.685], [2.39, 6.944, 16.179], [2.146, 7.558, 17.95], [4.592, 6.481, 20.562], [8.477, 5.462, 15.93], [4.603, 8.151, 12.153], [3.176, 5.191, 16.125]]}, "run_times": ["melt and quench of 2 cells with the learned potential PET-MAD, 64 runs (169 atoms): 2,091 to 5,476 s each on 4 vCPUs (AMD EPYC, Intel Xeon).", "r²SCAN relaxation, 128 runs (169 atoms): 141 to 1,250 s each on 16 vCPUs (AMD EPYC, Intel Xeon).", "HSE06 single point, 4 runs (169 atoms): 439 to 1,078 s each on 16 vCPUs (AMD EPYC, Intel Xeon)."]}